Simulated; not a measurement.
{"formula": "MnCoPt3", "space_group": "Cmcm", "property": "magnetic ground state among collinear orders", "method": {"name": "r²SCAN", "program": "dft", "known_error": "On metals of V to Ni other than oxides and halides in our tests, it told rightly whether a magnet has a net moment or is an antiferromagnet in 82 of 96, made strong magnets' net moments 14% too large on average, and gave moments to 13 of 22 that have no magnetic order. Its competing phases and elements may have used any of our builds. Put on one zero, their energies agreed within 0.13 meV per atom in nine of ten, but about one magnetic run in fifty ended in another state."}, "notes": ["The moments are spins alone, and a site's is that within a sphere whose radius is about 0.4 of its atom's shortest bond.", "A label such as Pt1 counts that element's sites, in the structure's order.", "The values with spin–orbit coupling rest on a further run, with no atom moved and the spins started along c. All the others leave it out.", "r²SCAN puts the magnetic metals Cr, Fe and Co too low in energy beside many of their compounds, so one that has been made can seem unstable, most of all where that element is among its competing phases.", "Plain r²SCAN's moments in the antiferromagnetic metals that we tested were about right where the measured ones are large, but 1 to 2 μB too high where those are about 2 μB or less. Plain r²SCAN also gives moments, small or large, to many metals that have no magnetic order."], "caution": "Some of these results are doubtful; see the notes after them.", "values": {"magnetic_order": "antiferromagnetic", "kind_of_order_is_decided_in_this_method": true, "net_moment_μB_per_formula_unit": 0.0, "site_moments_μB": {"Mn": [3.9, -3.9], "Co": [2.16, -2.16], "Pt1": [0.18, -0.18], "Pt3": [0.18, -0.18]}, "with_spin_orbit": {"sizes_of_spin_moments_μB": {"Mn": 3.88, "Co": 2.14, "Pt": {"from": 0.0, "to": 0.17}}}, "without_it_on_the_same_k_points": {"sizes_of_spin_moments_μB": {"Mn": 3.9, "Co": 2.16, "Pt": {"from": 0.0, "to": 0.18}}}, "list_of_orders": [{"order": "the ground state's order (spins opposed in none of the Co–Mn pairs at 2.76 Å, all at 3.73 Å and all of the Mn–Mn pairs at 6.02 Å)", "energy_meV_per_magnetic_atom": -68}, {"order": "spins opposed in none of the Co–Mn pairs at 2.76 Å, all at 3.73 Å and none of the Mn–Mn pairs at 6.02 Å", "energy_meV_per_magnetic_atom": -65}, {"order": "spins opposed in half of the Co–Mn pairs at 2.76 Å, half at 3.73 Å and all of the Mn–Mn pairs at 6.02 Å", "energy_meV_per_magnetic_atom": -22}, {"order": "parallel spins", "energy_meV_per_magnetic_atom": 0}, {"order": "Co opposed to Mn (spins opposed in all of the Co–Mn pairs at 2.76 Å, all at 3.73 Å and none of the Mn–Mn pairs at 6.02 Å)", "energy_meV_per_magnetic_atom": 45}]}, "structure": {"cell": {"a": 3.882, "b": 19.014, "c": 3.879}, "sites": [["Mn", "4c", 0, 0.1515, 0.25], ["Co", "4c", 0, 0.3482, 0.25], ["Pt", "4c", 0, 0.5549, 0.25], ["Pt", "4c", 0, 0.7502, 0.25], ["Pt", "4c", 0, 0.9444, 0.25]], "relaxed_in": "r²SCAN", "starting_structure": "a calculated one from the Alexandria database"}, "ground_state": {"method": "r²SCAN", "program": "dft", "energy_above_hull_meV_per_atom": 32}, "notes_on_the_results": {"notes": ["By their coarse meshes of k-points, the list's energies can be several meV off.", "Spins are parallel out to 2.74 Å, and opposed in all of the Co–Mn pairs at 3.74 Å and in none of the Co–Co pairs at 3.88 Å. The spins form alternating (010) layers, 3.7 to 5.8 Å apart.", "This is the lowest state found from 21 collinear starts. The list's distances and energies, per Mn or Co atom, are from rougher runs with fewer k-points, on the structure relaxed from parallel spins. With the two compared states relaxed and with the full k-points, this state lies 69 meV per Mn or Co atom below parallel spins. The list leaves out further states, from −10.7 up."]}}